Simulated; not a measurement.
{"formula": "CaLa7", "space_group": "Fm-3m", "property": "electric field gradients and quadrupole couplings", "method": {"name": "r²SCAN", "program": "dft", "known_error": "In our tests on 74 crystals, 83 quadrupole couplings of various elements lay typically 10% from the measured ones, and within 25% four times in five, though small ones can be far off."}, "notes": ["The gradients are for atoms at rest. Vzz is the tensor's principal value of largest size. A coupling is the size of eQVzz/h, for the isotope's tabulated quadrupole moment Q (Stone, IAEA, INDC(NDS)-0833, 2021). A site's number counts its element's sites in the structure's order."], "values": {"sites": {"Ca": {"Vzz_1e21_V_per_m2": 0.0}, "La1": {"Vzz_1e21_V_per_m2": 0.0}, "La2": {"Vzz_1e21_V_per_m2": -2.74, "asymmetry": 0.11, "Vzz_axis": "along ⟨110⟩ (towards a neighbouring Ca)", "isotope": "139La", "quadrupole_coupling_size_MHz": 13.7, "highest_NQR_line_MHz": 2.93}}}, "structure": {"cell": {"a": 10.625}, "sites": [["Ca", "4a", 0, 0, 0], ["La", "4b", 0.5, 0.5, 0.5], ["La", "24d", 0, 0.25, 0.25]], "relaxed_in": "r²SCAN", "starting_structure": "a calculated one from the Alexandria database"}, "ground_state": {"method": "r²SCAN", "program": "dft", "energy_above_hull_meV_per_atom": 25, "magnetic_order": "none"}, "run_times": {"this_property": ["r²SCAN single point with electric field gradients, 2 runs (8 atoms): 15 s (9×9×9 k-mesh) and 21 s (11×11×11 k-mesh) on 4 vCPUs (AMD EPYC)."]}}